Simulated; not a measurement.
{"formula": "C6H6CuIN2O", "space_group": "P2_1/c", "property": "spin–orbit splittings at the band edges", "method": {"name": "r²SCAN with spin–orbit coupling", "program": "dft", "known_error": "In our tests on 11 semiconductors with no atom heavier than tellurium, r²SCAN's split-off energies were typically 5% under the measured ones (in Carrier and Wei, arXiv:cond-mat/0403409), while its gaps are usually too narrow, and its spin splittings have had only one test against measurement (Sakano et al., arXiv:1205.3005)."}, "notes": ["The bands, and so the gap, were made self-consistent with spin–orbit coupling, with no atom moved.", "The crystal has an inversion, which with time reversal keeps every level twofold, so no band's spins are split.", "Coordinates of k are in the reciprocal axes of the conventional cell.", "The remaining notes are on the crystal's structure and ground state.", "r²SCAN+rVV10 puts Cu's and Ag's filled d levels too high, so such a compound's gap is typically 0.6 to 1.1 eV too narrow, and can close."], "structure": {"cell": {"a": 13.459, "b": 3.984, "c": 14.987, "beta": 106.87}, "sites": [["Cu", "4e", 0.0394, 0.1622, 0.3066], ["C", "4e", 0.2058, 0.0234, 0.4795], ["C", "4e", 0.2634, 0.1929, 0.8704], ["C", "4e", 0.3049, 0.0167, 0.5429], ["C", "4e", 0.3183, 0.6561, 0.1309], ["C", "4e", 0.3646, 0.1897, 0.9288], ["C", "4e", 0.3861, 0.1641, 0.5159], ["O", "4e", 0.4043, 0.6143, 0.7657], ["N", "4e", 0.1851, 0.164, 0.3949], ["N", "4e", 0.4087, 0.7143, 0.1865], ["H", "4e", 0.1407, 0.5931, -0.0033], ["H", "4e", 0.2439, 0.0814, 0.8015], ["H", "4e", 0.2495, 0.7498, 0.1473], ["H", "4e", 0.4247, 0.0751, 0.9041], ["H", "4e", 0.4644, 0.1615, 0.5628], ["H", "4e", 0.474, 0.5067, 0.7892], ["I", "4e", 0.0594, 0.1624, 0.1396]], "relaxed_in": "r²SCAN+rVV10", "starting_structure": "a measured one from the Crystallography Open Database"}, "values": {"r²SCAN_gap_without_the_coupling_eV": 0.75, "r²SCAN_gap_with_the_coupling_eV": 0.7, "valence_top_at": "Γ", "conduction_bottom_at": "zone-boundary point k = (0, 0.5, 0)", "valence_spin_splitting_meV": 0, "valence_spin_splitting_coefficient_α_eV_Å": 0, "conduction_spin_splitting_meV": 0, "conduction_spin_splitting_coefficient_α_eV_Å": 0}, "ground_state": {"method": "r²SCAN+rVV10", "program": "dft", "energy_above_hull_meV_per_atom": 316, "magnetic_order": "none"}, "notes_on_the_results": {"notes": ["Without the coupling, neither edge is a threefold level that lies clear of the other bands, so no split-off energy is given."]}, "run_times": {"this_property": ["r²SCAN single point, 2 runs (68 atoms): 12 s (18 k-points) and 16 s (56 k-points) on 16 vCPUs (AMD EPYC).", "r²SCAN single point with band energies, 2 runs (68 atoms, 40 k-points): 29 s (bands at 32 k-points) and 41 s (bands at 69 k-points) on 16 vCPUs (AMD EPYC).", "r²SCAN+SOC single point with band energies (68 atoms, 24 k-points, with a search for the band edges over many further k-points): 53 s on 16 vCPUs (AMD EPYC).", "Together these used 40 vCPU-minutes."]}}